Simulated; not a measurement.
{"formula": "CsHgF3", "space_group": "Pm-3m", "property": "spin–orbit splittings at the band edges", "method": {"name": "r²SCAN with spin–orbit coupling", "program": "dft", "known_error": "In our tests on 11 semiconductors with no atom heavier than tellurium, r²SCAN's split-off energies were typically 5% under the measured ones (in Carrier and Wei, arXiv:cond-mat/0403409), while its gaps are usually too narrow, and its spin splittings have had only one test against measurement (Sakano et al., arXiv:1205.3005)."}, "notes": ["The bands, and so the gap, were made self-consistent with spin–orbit coupling, with no atom moved.", "The crystal has an inversion, which with time reversal keeps every level twofold, so no band's spins are split.", "The remaining notes are on the crystal's structure and ground state.", "The gap of a halide in r²SCAN is typically 25 to 35% too narrow, by our tests.", "With spin–orbit coupling a gap in r²SCAN is usually too narrow, so it needn't be nearer the real one than the gap without."], "values": {"r²SCAN_gap_without_the_coupling_eV": 1.23, "r²SCAN_gap_with_the_coupling_eV": 1.11, "valence_top_at": "R", "conduction_bottom_at": "Γ", "valence_spin_splitting_meV": 0, "valence_spin_splitting_coefficient_α_eV_Å": 0, "conduction_spin_splitting_meV": 0, "conduction_spin_splitting_coefficient_α_eV_Å": 0}, "structure": {"cell": {"a": 4.586}, "sites": [["Cs", "1a", 0, 0, 0], ["Hg", "1b", 0.5, 0.5, 0.5], ["F", "3c", 0, 0.5, 0.5]], "relaxed_in": "r²SCAN", "starting_structure": "a calculated one from the Alexandria database"}, "ground_state": {"method": "r²SCAN", "program": "dft", "energy_above_hull_meV_per_atom": 0, "magnetic_order": "none"}, "notes_on_the_results": {"notes": ["Without the coupling, neither edge is a threefold level that lies clear of the other bands, so no split-off energy is given.", "The remaining notes are on the crystal's structure and ground state.", "The crystal's relaxation began in space group R-3c with 10 atoms in the primitive cell, and ended within 0.03 Å of the higher symmetry of space group Pm-3m."]}, "run_times": {"this_property": ["r²SCAN+SOC single point with band energies (5 atoms, 5×5×5 k-mesh, with a search for the band edges over many further k-points): 12 s on 16 vCPUs (Intel Xeon)."]}}